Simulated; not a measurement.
{"material": "amorphous SiO₂/largely crystalline HfO₂ with an oxide layer of 75% Ag and 25% Be", "family": "dipole layers between amorphous silica and largely crystalline hafnia", "design": {"dopant": "Be", "codopant": "Ag", "share": 75}, "added_cations_1e14_per_cm2": {"Ag": 5.44, "Be": 1.81}, "method": "Learned potentials made this structure. NEP89 quenched the two films, and PET-MAD relaxed them, and then, with every mass set to 25 u, melted the middle of the stack at 5000 K, held it at 3200 K for 4.5 ps, cooled it to 1400 K in 9 ps and then to 100 K, and relaxed it. r²SCAN at 500 eV (PAW, Γ point, dipole correction) then relaxed it for up to 12 steps, towards 0.12 eV/Å. Atoms tagged 0 stayed where the potentials put them, and those tagged 2 moved as one body. The undoped stacks' and crystalline oxides' values were calculated beforehand in the DFT code, with the same PAW files. A threshold shift is the vacuum step of a blank, which is the same stack with a layer of HfO₂, less this stack's.", "check_against_measurements": "This method missed its check: for six elements, differences between mean shifts were 0.32 V off, where 0.25 was allowed and predicting no change gives 0.44. That supports a large change's direction, and not its size. The other quantities are unchecked. No measured shift was compared for Ag. No measured shift was compared for Be.", "limits": "There is no silicon channel, gate metal or fixed charge, and the layer was put at the interface by hand. The potentials have no explicit long-range electrostatics. PET-MAD's energies favour large dipoles more than r²SCAN's do, so it probably exaggerates differences between layers. The slab's free faces can set its gap. The melt's height is fixed by an assumed volume for each oxide, which the added thickness mostly repeats.", "note": "This is one small glass. Its step scatters from glass to glass by 0.6 to 1.2 V, depending on the layer, so only the mean of many is a prediction. A state's shares are as the DFT code divides it among the atoms, and another division would give other shares.", "zero_of_the_shifts": "The blank only adds HfO₂ to HfO₂, which should shift nothing, yet its vacuum step lies 0.26 ± 0.05 V from that of the stack with no layer, for an unknown cause. So the zero of these shifts is unsure by about that much, and those from the blank were mostly more negative than the measured ones.", "threshold_shift_of_all_cells_V": {"mean": -0.872, "standard_error": 0.078, "cells": 122, "mean_from_the_stack_with_no_layer": -0.612}, "r2SCAN": {"vacuum_step_hafnia_less_silica_eV": 0.453, "slab_gap_eV": 1.961, "highest_filled_state_shares": {"Si": 0.0, "O": 0.49, "Hf": 0.03, "Ag": 0.48, "Be": 0.0}, "lowest_empty_state_shares": {"Si": 0.07, "O": 0.46, "Hf": 0.02, "Ag": 0.45, "Be": 0.01}, "threshold_shift_V": -2.294, "largest_force_left_eV_per_angstrom": 0.089, "dopants": {"Ag": {"effective_coordination_number": 2.63, "oxygen_bond_angstrom": 2.253, "share_of_its_oxygens_on_Si": 0.23, "share_of_its_oxygens_on_Hf": 0.77}, "Be": {"effective_coordination_number": 2.93, "oxygen_bond_angstrom": 1.555, "share_of_its_oxygens_on_Si": 0.4, "share_of_its_oxygens_on_Hf": 0.6}}, "Si_O_Si_bridges": 46, "oxygens_on_one_Si": 4, "O_O_bonds": 0}, "structure_from_the_learned_potentials": {"cell_angstrom": [10.5, 10.5, 29.0], "elements": "Si O O O O Si Si O O O Si O Si O O Si Si O Si Si O O O O O O O Si O O Si O O O O O O O Si O Si Si O O Si O Si O O O O Si O O O O Si O O O Si O O Si O O Si O O Si Si Si O O O O Hf O O Hf Hf O O O O O Hf O O O O O Hf O O O Hf O O O O O O Hf O O Hf Hf Hf O O O O O Hf O O Hf Hf Hf O O Hf O O Hf O O O O Hf Hf O O Hf O Hf O Hf Hf O Hf Hf O Ag Ag Ag Ag O Ag Be O O O Ag Be O", "tags": "1111101001001000110101010100110100111100100110101001001000011110010110111121112112111211121211222122111121221212211111122222212121221122221222221111111111111", "positions_angstrom": [[8.207, 2.604, 12.941], [7.128, 9.156, 12.343], [1.863, 7.966, 11.132], [7.954, 10.389, 10.217], [9.231, 3.781, 13.392], [1.683, 9.349, 6.222], [7.804, 6.002, 10.324], [3.358, 4.165, 8.817], [4.925, 0.256, 5.979], [7.533, 7.568, 10.581], [9.61, 0.079, 6.406], [5.833, 0.377, 8.446], [3.346, 2.716, 11.748], [0.012, 7.313, 9.098], [5.95, 8.423, 5.65], [5.747, 9.278, 8.716], [7.82, 1.53, 10.149], [1.954, 3.468, 12.182], [7.364, 8.308, 6.494], [6.075, 3.661, 11.261], [2.105, 6.207, 8.065], [0.418, 5.598, 12.915], [8.967, 1.576, 6.228], [8.125, 1.412, 13.987], [4.511, 8.769, 7.77], [5.418, 9.195, 10.291], [7.072, 8.589, 8.077], [4.584, 9.181, 6.176], [3.554, 1.812, 13.044], [3.462, 0.181, 15.084], [1.116, 0.447, 8.527], [4.511, 3.823, 11.594], [8.209, 4.13, 6.918], [3.106, 8.949, 5.498], [8.931, 5.402, 11.303], [2.872, 5.986, 12.541], [6.376, 2.268, 10.45], [5.006, 10.323, 12.814], [8.014, 2.541, 7.15], [8.266, 6.064, 8.818], [8.16, 8.981, 11.072], [0.682, 6.831, 7.693], [0.907, 7.991, 6.615], [9.761, 8.734, 11.238], [5.532, 9.121, 11.914], [1.533, 2.036, 8.512], [0.564, 8.471, 10.262], [8.243, 2.182, 8.722], [1.472, 5.206, 10.433], [2.145, 10.183, 7.533], [6.48, 2.259, 6.742], [4.412, 0.773, 13.958], [10.131, 0.107, 7.963], [10.202, 5.732, 7.037], [6.823, 3.441, 12.683], [7.892, 6.78, 6.325], [8.597, 5.654, 7.269], [3.987, 2.076, 7.552], [8.492, 9.428, 6.086], [6.519, 5.018, 10.507], [1.636, 5.058, 12.052], [3.747, 6.482, 10.11], [8.734, 2.035, 11.449], [5.31, 1.259, 7.183], [0.48, 10.253, 5.528], [3.292, 1.992, 10.29], [3.064, 2.584, 8.75], [1.068, 10.006, 9.872], [4.492, 7.916, 12.244], [2.675, 5.5, 9.385], [3.265, 7.174, 11.505], [9.323, 5.347, 12.881], [5.632, 1.558, 14.73], [8.482, 6.394, 13.732], [1.953, 9.336, 21.688], [0.224, 0.183, 19.831], [7.159, 9.511, 17.771], [2.336, 7.982, 17.525], [8.951, 9.336, 21.686], [3.726, 9.337, 18.18], [1.94, 6.822, 19.294], [3.703, 9.01, 23.5], [5.389, 8.224, 17.669], [9.073, 5.444, 17.775], [2.256, 0.27, 17.64], [1.948, 1.363, 21.486], [0.109, 4.133, 18.361], [0.245, 5.412, 19.866], [0.223, 7.846, 19.323], [5.452, 4.084, 21.686], [6.569, 3.654, 16.113], [8.953, 4.088, 21.69], [5.508, 6.901, 19.364], [3.925, 3.002, 16.32], [3.702, 1.317, 23.441], [0.201, 6.569, 23.451], [3.704, 10.449, 21.97], [5.352, 5.545, 17.721], [7.202, 6.568, 23.446], [1.953, 4.088, 21.685], [8.823, 0.248, 17.765], [7.176, 0.488, 19.761], [3.613, 0.142, 19.849], [5.289, 1.438, 19.421], [0.205, 3.758, 23.5], [0.906, 1.659, 14.858], [5.452, 7.864, 23.076], [0.201, 10.451, 21.971], [7.242, 4.363, 17.892], [7.201, 3.758, 23.502], [0.212, 2.706, 19.776], [0.201, 9.012, 23.5], [8.95, 1.364, 21.49], [3.5, 2.632, 19.381], [3.805, 4.193, 18.174], [3.789, 5.424, 19.828], [8.722, 2.999, 18.244], [9.085, 1.354, 19.393], [8.906, 7.002, 19.182], [8.951, 7.864, 23.077], [8.953, 6.615, 21.492], [3.703, 6.568, 23.448], [5.451, 2.612, 23.076], [5.45, 1.363, 21.49], [0.202, 1.318, 23.443], [1.806, 1.447, 19.35], [7.2, 9.009, 23.501], [1.988, 5.201, 17.935], [5.45, 6.611, 21.493], [7.158, 8.134, 19.55], [8.952, 2.613, 23.076], [1.951, 7.865, 23.08], [5.851, 3.169, 18.704], [7.186, 5.515, 19.698], [0.202, 5.203, 21.977], [5.453, 9.334, 21.684], [3.703, 5.202, 21.975], [7.203, 1.317, 23.447], [2.358, 1.595, 16.107], [7.203, 5.2, 21.974], [1.951, 6.615, 21.495], [1.952, 2.613, 23.072], [7.203, 10.451, 21.973], [3.702, 3.759, 23.5], [8.067, 8.158, 14.977], [9.794, 0.868, 15.976], [3.93, 6.837, 16.354], [7.224, 5.217, 14.939], [8.52, 8.044, 17.455], [0.224, 9.146, 17.398], [7.035, 0.735, 14.866], [7.146, 10.005, 15.747], [3.717, 7.971, 19.674], [1.421, 2.682, 17.595], [0.353, 1.544, 12.779], [5.371, 2.782, 15.736], [5.31, 0.253, 17.841]]}, "structure_after_r2SCAN": {"cell_angstrom": [10.5, 10.5, 29.0], "elements": "Si O O O O Si Si O O O Si O Si O O Si Si O Si Si O O O O O O O Si O O Si O O O O O O O Si O Si Si O O Si O Si O O O O Si O O O O Si O O O Si O O Si O O Si O O Si Si Si O O O O Hf O O Hf Hf O O O O O Hf O O O O O Hf O O O Hf O O O O O O Hf O O Hf Hf Hf O O O O O Hf O O Hf Hf Hf O O Hf O O Hf O O O O Hf Hf O O Hf O Hf O Hf Hf O Hf Hf O Ag Ag Ag Ag O Ag Be O O O Ag Be O", "tags": "1111101001001000110101010100110100111100100110101001001000011110010110111121112112111211121211222122111121221212211111122222212121221122221222221111111111111", "positions_angstrom": [[8.185, 2.554, 12.93], [7.113, 9.137, 12.324], [1.874, 7.967, 11.125], [7.937, 10.355, 10.191], [9.224, 3.707, 13.393], [1.683, 9.349, 6.222], [7.807, 5.942, 10.328], [3.358, 4.165, 8.817], [4.925, 0.256, 5.979], [7.563, 7.512, 10.613], [9.61, 0.079, 6.406], [5.833, 0.377, 8.446], [3.299, 2.673, 11.732], [0.012, 7.313, 9.098], [5.95, 8.423, 5.65], [5.747, 9.278, 8.716], [7.795, 1.503, 10.137], [1.919, 3.446, 12.124], [7.364, 8.308, 6.494], [6.054, 3.623, 11.244], [2.105, 6.207, 8.065], [0.39, 5.551, 12.9], [8.967, 1.576, 6.228], [7.996, 1.336, 13.917], [4.511, 8.769, 7.77], [5.419, 9.131, 10.272], [7.072, 8.589, 8.077], [4.584, 9.181, 6.176], [3.402, 1.711, 12.988], [3.304, 0.005, 14.931], [1.116, 0.447, 8.527], [4.492, 3.759, 11.606], [8.209, 4.13, 6.918], [3.106, 8.949, 5.498], [8.939, 5.271, 11.249], [2.845, 5.959, 12.536], [6.347, 2.235, 10.415], [4.936, 10.317, 12.673], [8.014, 2.541, 7.15], [8.266, 6.064, 8.818], [8.152, 8.95, 11.07], [0.682, 6.831, 7.693], [0.907, 7.991, 6.615], [9.763, 8.742, 11.233], [5.526, 9.075, 11.897], [1.533, 2.036, 8.512], [0.566, 8.467, 10.27], [8.243, 2.182, 8.722], [1.461, 5.222, 10.417], [2.145, 10.183, 7.533], [6.48, 2.259, 6.742], [4.283, 0.659, 13.876], [10.131, 0.107, 7.963], [10.202, 5.732, 7.037], [6.833, 3.425, 12.637], [7.892, 6.78, 6.325], [8.597, 5.654, 7.269], [3.987, 2.076, 7.552], [8.492, 9.428, 6.086], [6.493, 4.985, 10.478], [1.61, 5.028, 12.036], [3.75, 6.469, 10.113], [8.713, 1.998, 11.42], [5.31, 1.259, 7.183], [0.48, 10.253, 5.528], [3.291, 1.96, 10.262], [3.064, 2.584, 8.75], [1.063, 10.014, 9.877], [4.51, 7.856, 12.246], [2.675, 5.5, 9.385], [3.262, 7.148, 11.514], [9.3, 5.258, 12.848], [5.474, 1.491, 14.614], [8.439, 6.356, 13.591], [1.588, 9.206, 21.377], [-0.129, 0.059, 19.52], [6.803, 9.407, 17.536], [2.016, 7.828, 17.176], [8.586, 9.206, 21.375], [3.382, 9.202, 17.855], [1.591, 6.688, 18.988], [3.338, 8.88, 23.19], [5.057, 8.101, 17.379], [8.729, 5.333, 17.467], [1.939, 0.146, 17.333], [1.584, 1.233, 21.175], [-0.24, 3.999, 18.037], [-0.136, 5.28, 19.549], [-0.106, 7.721, 19.023], [5.087, 3.954, 21.375], [6.257, 3.71, 15.785], [8.588, 3.958, 21.379], [5.153, 6.782, 19.064], [3.623, 2.904, 16.011], [3.337, 1.187, 23.13], [-0.164, 6.439, 23.14], [3.339, 10.319, 21.659], [4.983, 5.431, 17.442], [6.837, 6.438, 23.135], [1.588, 3.958, 21.374], [8.482, 0.131, 17.466], [6.818, 0.337, 19.435], [3.258, 0.005, 19.535], [4.923, 1.308, 19.115], [-0.16, 3.628, 23.189], [0.677, 1.339, 14.507], [5.087, 7.734, 22.765], [-0.164, 10.321, 21.66], [6.906, 4.249, 17.623], [6.836, 3.628, 23.191], [-0.12, 2.58, 19.436], [-0.164, 8.882, 23.188], [8.585, 1.234, 21.179], [3.141, 2.495, 19.058], [3.455, 4.068, 17.88], [3.422, 5.29, 19.525], [8.368, 2.88, 17.951], [8.741, 1.222, 19.084], [8.59, 6.857, 18.922], [8.586, 7.734, 22.766], [8.588, 6.485, 21.181], [3.338, 6.438, 23.137], [5.086, 2.482, 22.765], [5.085, 1.233, 21.179], [-0.163, 1.188, 23.132], [1.452, 1.293, 19.038], [6.835, 8.879, 23.19], [1.633, 5.066, 17.635], [5.085, 6.481, 21.182], [6.818, 7.989, 19.258], [8.587, 2.483, 22.765], [1.586, 7.735, 22.769], [5.494, 3.018, 18.348], [6.826, 5.376, 19.407], [-0.163, 5.073, 21.666], [5.088, 9.204, 21.373], [3.338, 5.072, 21.664], [6.838, 1.187, 23.136], [2.076, 1.46, 15.821], [6.838, 5.07, 21.664], [1.586, 6.485, 21.184], [1.587, 2.483, 22.761], [6.838, 10.321, 21.662], [3.337, 3.629, 23.189], [8.15, 8.131, 14.873], [9.605, 0.601, 15.749], [3.606, 6.66, 15.974], [6.957, 5.363, 14.739], [8.209, 7.939, 17.211], [-0.106, 8.686, 16.794], [6.854, 0.651, 14.734], [6.845, 9.856, 15.497], [3.351, 7.84, 19.354], [1.078, 2.553, 17.229], [0.283, 1.136, 12.436], [5.102, 2.762, 15.502], [4.962, 0.128, 17.54]]}, "run_times": ["melt and quench of 2 cells with the learned potential PET-MAD, 64 runs (157 atoms): 2,013 to 5,368 s each on 4 vCPUs (AMD EPYC, Intel Xeon).", "r²SCAN relaxation, 124 runs (157 atoms): 107 to 749 s each on 16 vCPUs (AMD EPYC, Intel Xeon).", "HSE06 single point, 4 runs (157 atoms): 592 to 692 s each on 16 vCPUs (AMD EPYC)."]}